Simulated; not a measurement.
{"material": "AlN with In on 4.17% of the cation sites and Y on 4.17% of the cation sites, stress-free", "series": ["AlN with 2 X on cation sites and 2 Y on cation sites, in a cell of 48 formula units, stress-free: the element X changes", "AlN with 2 In on cation sites and 2 X on cation sites, in a cell of 48 formula units, stress-free: the element X changes", "AlN with n In on cation sites and n Y on cation sites, in a cell of 48 formula units, stress-free: the number n changes"], "method": "Plane-wave PAW DFT in our DFT code, with static nuclei, in a neutral periodic cell of 48 formula units, Al44In2Y2N48. Structures were searched with the learned potential PET-MAD, which also proposed the steps, and relaxed on r²SCAN+rVV10's forces at the k-point (¼, ¼, ¼). Values in r²SCAN, PBEsol and LDA are each relaxed again in that functional, on its own lattice, and HSE06's are single points on the r²SCAN+rVV10 structures. Energies, gaps and charges are taken on four k-points that include Γ, after a search for lower electronic states, which also tries spin in the main method, and in the others if the gap is narrow. A gap is between the last filled and the first empty level there, a defect's included. The smooth cutoff is centred at 570 eV, or 510 eV in HSE06. The cell's size and c/a are free, and it keeps its hexagonal or cubic shape. The cations are in one fixed quasi-random arrangement. Coordinations are Hoppe's effective ones, with their weighted bond lengths. The layered structure is the wurtzite's own cell, relaxed with each column's mean buckling held at zero, so it needn't be a minimum. Rock salt and zinc blende have a quasi-random arrangement of their own. Two cells' levels are lined up by the mean electrostatic potential at their N atoms. There is no vibrational, surface or interface energy.", "known_errors": ["The checks against measurements give mean differences, for r²SCAN+rVV10 unless another method is named. Our marks were set beforehand. A value's is in brackets, and changes between compositions or stresses have to be within 50% of their size, with 80% going the right way.", "The lattice constant a, against AlScN and GaScN films: 0.8% off on 13 values (mark 1%); the changes are 31% off; 9 of 9 go the right way. This met our marks.", "The ratio c/a, against AlScN, AlBN, GaScN and ZnMgO films: 0.9% off on 20 values (mark 1.5%); the changes are 33% off; 12 of 12 go the right way. This met our marks.", "The HSE06 gap, against AlScN, AlBN, AlYN and ZnMgO films: 12% off on 13 values (mark 10%); the changes are 39% off; 7 of 8 go the right way. This missed our marks.", "The dopant's share past which rock salt is lower than wurtzite, against where it first appears in films: 33% off on 4 values (mark 25%). This missed our marks. It's 49% against 35 to 40% in AlScN, 37% against 58% in ZnMgO, and 19% against 30% in AlCrN.", "Other dopants weren't checked, nor the effects of vacancies or strain.", "VASP's r²SCAN+rVV10 differs by 1% on 7 energies (of 339 meV per formula unit on average).", "In undoped crystals, on 33 energies (of 350 meV per formula unit on average), the differences from the RPA are 3% for r²SCAN+rVV10, 5% for r²SCAN, 9% for PBEsol, 6% for LDA and 4% for HSE06.", "A doped cell's stress-free phases are searched twice, the second time harder. So a lower form may remain.", "Another quasi-random arrangement of the dopants changed 36 energies between phases by 5% on average, and 27 meV per formula unit at most."], "energy_over_the_wurtzite_phase_meV_per_formula_unit": {"layered hexagonal (held flat)": {"r²SCAN+rVV10": 239.1, "r²SCAN": 248.8, "PBEsol": 202.3, "LDA": 201.4, "HSE06": 236.6, "methods_agree_on_the_sign": "yes"}, "rock salt": {"r²SCAN+rVV10": 366.2, "r²SCAN": 408.5, "PBEsol": 272.2, "LDA": 263.0, "HSE06": 361.3, "methods_agree_on_the_sign": "yes"}, "zinc blende": {"r²SCAN+rVV10": 50.4, "r²SCAN": 50.8, "PBEsol": 46.7, "LDA": 47.0, "HSE06": 55.1, "methods_agree_on_the_sign": "yes"}}, "lowest_of_these": {"r²SCAN+rVV10": "wurtzite", "r²SCAN": "wurtzite", "PBEsol": "wurtzite", "LDA": "wurtzite", "HSE06": "wurtzite"}, "changes": {"from": "AlN, stress-free", "the layered hexagonal (held flat) phase's energy over the wurtzite phase's, in meV per formula unit": {"r²SCAN+rVV10": 21.7, "r²SCAN": 21.4, "PBEsol": 17.6, "LDA": 20.2, "HSE06": 20.7, "methods_agree_on_the_sign": "yes"}, "the rock salt phase's energy over the wurtzite phase's, in meV per formula unit": {"r²SCAN+rVV10": 65.3, "r²SCAN": 66.3, "PBEsol": 63.5, "LDA": 69.0, "HSE06": 70.9, "methods_agree_on_the_sign": "yes"}, "the zinc blende phase's energy over the wurtzite phase's, in meV per formula unit": {"r²SCAN+rVV10": 2.5, "r²SCAN": 2.5, "PBEsol": 2.2, "LDA": 1.9, "HSE06": 2.8, "methods_agree_on_the_sign": "too close to tell"}, "the wurtzite phase's gap, in eV": {"r²SCAN+rVV10": -0.78, "r²SCAN": -0.77, "PBEsol": -0.65, "LDA": -0.73, "HSE06": -0.71, "methods_agree_on_the_sign": "yes"}, "the wurtzite phase's last filled and first empty levels, in eV": {"HSE06": [0.12, -0.58]}}, "phases": {"wurtzite": {"search": "PET-MAD relaxed 51 starts, of which 51 kept this phase, and r²SCAN+rVV10 refined 2.", "r²SCAN+rVV10": {"a_A": 3.152, "c_A": 5.029, "c_over_a": 1.595, "mean_u": 0.3828, "least_and_most_buckling_of_a_column_A": [0.42, 0.65], "volume_per_cation_site_A3": 21.64, "by_element": {"Al": {"coordination": 4.0, "bond_A": 1.897, "bader_charge_e": 2.5}, "In": {"coordination": 4.0, "bond_A": 2.114, "bader_charge_e": 1.54}, "Y": {"coordination": 4.0, "bond_A": 2.183, "bader_charge_e": 1.98}, "N": {"coordination": 3.9, "bond_A": 1.905, "bader_charge_e": -2.44}}}, "r²SCAN": {"a_A": 3.156, "c_A": 5.037}, "PBEsol": {"a_A": 3.16, "c_A": 5.037}, "LDA": {"a_A": 3.135, "c_A": 4.997}, "gap_eV": {"r²SCAN+rVV10": 4.11, "r²SCAN": 4.13, "PBEsol": 3.46, "LDA": 3.69, "HSE06": 4.92}}, "layered hexagonal (held flat)": {"r²SCAN+rVV10": {"a_A": 3.337, "c_A": 4.233, "c_over_a": 1.269, "mean_u": 0.5, "least_and_most_buckling_of_a_column_A": [0.0, 0.0], "volume_per_cation_site_A3": 20.41, "by_element": {"Al": {"coordination": 4.5, "bond_A": 1.952, "bader_charge_e": 2.52}, "In": {"coordination": 4.9, "bond_A": 2.147, "bader_charge_e": 1.64}, "Y": {"coordination": 4.9, "bond_A": 2.198, "bader_charge_e": 1.96}, "N": {"coordination": 4.5, "bond_A": 1.961, "bader_charge_e": -2.46}}}, "r²SCAN": {"a_A": 3.34, "c_A": 4.24}, "PBEsol": {"a_A": 3.348, "c_A": 4.234}, "LDA": {"a_A": 3.323, "c_A": 4.194}, "gap_eV": {"r²SCAN+rVV10": 3.29, "r²SCAN": 3.31, "PBEsol": 2.71, "LDA": 2.93, "HSE06": 4.04}, "last_filled_and_first_empty_levels'_shifts_from_the_wurtzite_phase_eV": {"HSE06": [1.13, 0.24]}}, "rock salt": {"search": "PET-MAD relaxed 51 starts, of which 51 kept this phase, and r²SCAN+rVV10 refined 2.", "r²SCAN+rVV10": {"a_A": 4.116, "volume_per_cation_site_A3": 17.43, "by_element": {"Al": {"coordination": 5.9, "bond_A": 2.037, "bader_charge_e": 2.54}, "Y": {"coordination": 6.0, "bond_A": 2.224, "bader_charge_e": 1.97}, "In": {"coordination": 6.0, "bond_A": 2.184, "bader_charge_e": 1.74}, "N": {"coordination": 5.8, "bond_A": 2.046, "bader_charge_e": -2.48}}}, "r²SCAN": {"a_A": 4.121}, "PBEsol": {"a_A": 4.124}, "LDA": {"a_A": 4.09}, "gap_eV": {"r²SCAN+rVV10": 4.33, "r²SCAN": 4.35, "PBEsol": 3.68, "LDA": 3.68, "HSE06": 5.03}, "last_filled_and_first_empty_levels'_shifts_from_the_wurtzite_phase_eV": {"HSE06": [0.8, 0.91]}}, "zinc blende": {"search": "PET-MAD relaxed 51 starts, of which 51 kept this phase, and r²SCAN+rVV10 refined 2.", "r²SCAN+rVV10": {"a_A": 4.426, "volume_per_cation_site_A3": 21.68, "by_element": {"Al": {"coordination": 4.0, "bond_A": 1.898, "bader_charge_e": 2.49}, "Y": {"coordination": 4.0, "bond_A": 2.185, "bader_charge_e": 1.96}, "In": {"coordination": 4.0, "bond_A": 2.113, "bader_charge_e": 1.51}, "N": {"coordination": 3.9, "bond_A": 1.906, "bader_charge_e": -2.43}}}, "r²SCAN": {"a_A": 4.432}, "PBEsol": {"a_A": 4.436}, "LDA": {"a_A": 4.401}, "gap_eV": {"r²SCAN+rVV10": 3.61, "r²SCAN": 3.65, "PBEsol": 2.99, "LDA": 3.03, "HSE06": 4.26}, "last_filled_and_first_empty_levels'_shifts_from_the_wurtzite_phase_eV": {"HSE06": [0.01, -0.65]}}}, "r²SCAN+rVV10_structure_of_the_wurtzite_phase": {"cell_A": [[9.457, 0.0, 0.0], [0.0, 10.92, 0.0], [0.0, 0.0, 10.058]], "fractional_positions": {"Al": "0.9992 0.0020 0.0000; 0.1653 0.2499 0.9995; 0.0018 0.1664 0.2504; 0.1584 0.4145 0.2459; 0.9946 0.9995 0.5005; 0.1595 0.2498 0.4998; 0.9998 0.1668 0.7494; 0.1612 0.4173 0.7560; 0.9980 0.5008 0.9999; 0.1641 0.7502 0.0008; 0.0036 0.6680 0.2498; 0.1619 0.9171 0.2454; 0.9941 0.4980 0.5004; 0.1612 0.7548 0.4999; 0.0011 0.6658 0.7498; 0.1626 0.9165 0.7554; 0.3321 0.0008 0.0007; 0.5004 0.2460 0.0045; 0.3300 0.1699 0.2470; 0.5076 0.4061 0.2458; 0.5079 0.2444 0.4951; 0.3311 0.1642 0.7536; 0.3307 0.5018 0.0083; 0.4953 0.7537 0.9949; 0.3283 0.6781 0.2472; 0.4986 0.9218 0.2453; 0.5032 0.7554 0.5076; 0.3278 0.6717 0.7554; 0.5013 0.9181 0.7551; 0.6685 0.0005 0.9996; 0.8343 0.2488 0.0000; 0.6700 0.1632 0.2494; 0.8368 0.4097 0.2505; 0.6735 0.9977 0.4997; 0.8338 0.2484 0.4990; 0.6689 0.1618 0.7494; 0.8378 0.4146 0.7510; 0.6699 0.4949 0.9999; 0.8395 0.7535 0.9957; 0.8393 0.9208 0.2489; 0.6766 0.4970 0.5045; 0.8354 0.7501 0.5070; 0.6698 0.6691 0.7516; 0.8352 0.9178 0.7508", "In": "0.3323 0.0004 0.4977; 0.4982 0.4133 0.7528", "Y": "0.3333 0.5008 0.4841; 0.6659 0.6681 0.2449", "N": "0.0010 0.0048 0.1882; 0.1647 0.2505 0.1873; 0.9980 0.1631 0.4413; 0.1402 0.4061 0.4309; 0.0001 0.0011 0.6910; 0.1668 0.2510 0.6920; 0.0001 0.1670 0.9388; 0.1653 0.4170 0.9467; 0.9964 0.5020 0.1887; 0.1633 0.7512 0.1882; 0.9987 0.6642 0.4420; 0.1466 0.9129 0.4327; 0.9994 0.4995 0.6911; 0.1638 0.7535 0.6909; 0.0013 0.6655 0.9381; 0.1645 0.9167 0.9446; 0.3294 0.0036 0.1931; 0.5010 0.2415 0.1914; 0.3314 0.1860 0.4342; 0.5285 0.4046 0.4346; 0.3307 0.9974 0.7094; 0.4999 0.2301 0.6835; 0.3327 0.1680 0.9430; 0.4970 0.4150 0.9633; 0.3340 0.5017 0.2054; 0.4787 0.7643 0.1781; 0.3339 0.6956 0.4343; 0.5193 0.9122 0.4334; 0.3145 0.5098 0.7021; 0.4983 0.7514 0.6985; 0.3303 0.6671 0.9440; 0.5010 0.9203 0.9422; 0.6696 0.9987 0.1885; 0.8365 0.2456 0.1903; 0.6723 0.1608 0.4389; 0.8348 0.4138 0.4403; 0.6684 0.9966 0.6905; 0.8329 0.2488 0.6899; 0.6672 0.1669 0.9399; 0.8355 0.4141 0.9392; 0.6721 0.4777 0.1836; 0.8562 0.7625 0.1818; 0.6672 0.6654 0.4649; 0.8345 0.9133 0.4404; 0.6828 0.5056 0.6923; 0.8367 0.7524 0.6963; 0.6673 0.6665 0.9479; 0.8342 0.9193 0.9388"}}, "run_times": ["one phase's search with PET-MAD, and its r²SCAN+rVV10 relaxations in our DFT code, 6 runs (96 atoms): 104 to 248 s each on 8 vCPUs (AMD EPYC 9755, Intel Xeon).", "one route's r²SCAN+rVV10 relaxations and elastic bands in our DFT code, with starts and steps from PET-MAD (96 atoms): 1,017 s on 8 vCPUs (AMD EPYC 9755).", "r²SCAN+rVV10 single points in our DFT code, with a search for lower electronic states and Bader charges (96 atoms): 502 s on 8 vCPUs (AMD EPYC 9755).", "the phases, bands and saddle relaxed again in r²SCAN, in our DFT code, with steps from PET-MAD (96 atoms): 307 s on 8 vCPUs (AMD EPYC 9755).", "r²SCAN single points in our DFT code, with a search for lower electronic states (96 atoms): 368 s on 8 vCPUs (AMD EPYC 9755).", "the phases, bands and saddle relaxed again in PBEsol, in our DFT code, with steps from PET-MAD (96 atoms): 315 s on 8 vCPUs (AMD EPYC 9755).", "PBEsol single points in our DFT code, with a search for lower electronic states (96 atoms): 62 s on 8 vCPUs (AMD EPYC 9755).", "the phases, bands and saddle relaxed again in LDA, in our DFT code, with steps from PET-MAD (96 atoms): 478 s on 8 vCPUs (AMD EPYC 9755).", "LDA single points in our DFT code, with a search for lower electronic states (96 atoms): 73 s on 8 vCPUs (AMD EPYC 9755).", "HSE06 single points in our DFT code, with a search for lower electronic states (96 atoms): 30 s on one H100."]}